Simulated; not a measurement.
{"material": "amorphous SiO₂/largely crystalline HfO₂ with an oxide layer of 75% B and 25% La", "family": "dipole layers between amorphous silica and largely crystalline hafnia", "design": {"dopant": "B", "codopant": "La", "share": 25}, "added_cations_1e14_per_cm2": {"B": 5.44, "La": 1.81}, "method": "Learned potentials made this structure. NEP89 quenched the two films, and PET-MAD relaxed them, and then, with every mass set to 25 u, melted the middle of the stack at 5000 K, held it at 3200 K for 4.5 ps, cooled it to 1400 K in 9 ps and then to 100 K, and relaxed it. r²SCAN at 500 eV (PAW, Γ point, dipole correction) then relaxed it for up to 12 steps, towards 0.12 eV/Å. Atoms tagged 0 stayed where the potentials put them, and those tagged 2 moved as one body. The undoped stacks' and crystalline oxides' values were calculated beforehand in the DFT code, with the same PAW files. A threshold shift is the vacuum step of a blank, which is the same stack with a layer of HfO₂, less this stack's.", "check_against_measurements": "This method missed its check: for six elements, differences between mean shifts were 0.32 V off, where 0.25 was allowed and predicting no change gives 0.44. That supports a large change's direction, and not its size. The other quantities are unchecked.", "limits": "There is no silicon channel, gate metal or fixed charge, and the layer was put at the interface by hand. The potentials have no explicit long-range electrostatics. PET-MAD's energies favour large dipoles more than r²SCAN's do, so it probably exaggerates differences between layers. The slab's free faces can set its gap. The melt's height is fixed by an assumed volume for each oxide, which the added thickness mostly repeats.", "note": "This is one small glass. Its step scatters from glass to glass by 0.6 to 1.2 V, depending on the layer, so only the mean of many is a prediction. A state's shares are as the DFT code divides it among the atoms, and another division would give other shares.", "zero_of_the_shifts": "The blank only adds HfO₂ to HfO₂, which should shift nothing, yet its vacuum step lies 0.26 ± 0.05 V from that of the stack with no layer, for an unknown cause. So the zero of these shifts is unsure by about that much, and those from the blank were mostly more negative than the measured ones.", "threshold_shift_of_all_cells_V": {"mean": -0.348, "standard_error": 0.078, "cells": 126, "mean_from_the_stack_with_no_layer": -0.085}, "r2SCAN": {"vacuum_step_hafnia_less_silica_eV": -1.356, "slab_gap_eV": 3.654, "highest_filled_state_shares": {"O": 0.96, "Si": 0.04, "Hf": 0.0, "B": 0.0, "La": 0.0}, "lowest_empty_state_shares": {"O": 0.12, "Si": 0.0, "Hf": 0.09, "B": 0.0, "La": 0.78}, "threshold_shift_V": -0.193, "largest_force_left_eV_per_angstrom": 0.102, "dopants": {"B": {"effective_coordination_number": 3.1, "oxygen_bond_angstrom": 1.384, "share_of_its_oxygens_on_Si": 0.26, "share_of_its_oxygens_on_Hf": 0.79}, "La": {"effective_coordination_number": 5.1, "oxygen_bond_angstrom": 2.435, "share_of_its_oxygens_on_Si": 0.33, "share_of_its_oxygens_on_Hf": 0.75}}, "Si_O_Si_bridges": 45, "oxygens_on_one_Si": 7, "O_O_bonds": 0}, "structure_from_the_learned_potentials": {"cell_angstrom": [10.5, 10.5, 29.0], "elements": "O O Si O O O O O O O Si O O O Si Si O O Si Si O O Si Si O O Si O Si Si O Si Si Si Si Si O Si Si O Si O Si O O O O O Si O O O O O O Si O O O O O O O Si O O Si O O O O O Hf O O Hf O O O O O Hf Hf Hf O Hf O O O O Hf O O O Hf O O Hf Hf O O O O O O O Hf O O O Hf Hf Hf O O O O O O O O Hf O O O Hf Hf Hf O Hf O Hf O O Hf O O O O Hf Hf Hf O O B B B O B O O O B O O O O O O O B La La O", "tags": "01011101001011010000100101111100011100000000010100001111011111011111100021121221221111222221221111221121121221112112212122112112122221121122122111111111111111111111", "positions_angstrom": [[8.918, 8.432, 8.445], [3.469, 10.376, 12.636], [9.775, 1.052, 7.212], [7.871, 10.111, 10.178], [8.877, 7.948, 11.084], [5.606, 0.262, 11.147], [4.837, 8.443, 8.043], [6.351, 3.503, 13.491], [6.283, 1.078, 8.659], [0.777, 1.049, 6.624], [6.957, 7.064, 14.715], [5.702, 6.305, 5.615], [0.034, 9.844, 10.321], [5.069, 6.603, 10.041], [7.134, 6.383, 6.487], [1.951, 0.426, 12.936], [3.78, 4.45, 5.36], [2.109, 9.531, 5.5], [1.842, 8.138, 6.341], [5.511, 2.351, 8.014], [7.369, 7.953, 13.392], [2.535, 3.349, 7.314], [4.111, 5.93, 6.011], [8.729, 3.218, 10.43], [6.579, 3.515, 7.791], [1.289, 0.842, 11.6], [0.462, 1.09, 10.148], [0.641, 5.442, 11.323], [8.86, 7.831, 12.674], [9.141, 9.13, 9.923], [4.159, 5.885, 7.635], [8.142, 3.76, 7.513], [2.794, 3.078, 8.883], [1.652, 3.32, 13.506], [2.181, 4.967, 11.16], [9.978, 4.994, 12.352], [8.94, 2.442, 6.912], [2.239, 0.499, 6.198], [9.228, 8.556, 6.855], [8.087, 7.658, 6.085], [5.133, 6.892, 8.478], [8.111, 5.044, 6.488], [3.501, 2.99, 6.049], [4.367, 2.756, 9.082], [4.866, 2.257, 6.539], [10.069, 2.392, 10.776], [2.849, 6.98, 5.692], [3.077, 6.227, 11.657], [3.508, 9.333, 8.373], [3.264, 0.193, 7.479], [6.653, 6.576, 8.03], [2.259, 8.384, 7.91], [5.491, 5.605, 12.441], [9.483, 6.36, 13.161], [2.469, 3.732, 12.187], [4.359, 9.765, 11.39], [0.204, 7.961, 6.398], [2.499, 4.473, 9.682], [7.436, 2.233, 10.639], [3.368, 4.272, 17.473], [4.729, 8.26, 12.003], [1.808, 1.762, 13.894], [8.663, 4.085, 9.024], [6.816, 0.801, 10.171], [3.543, 9.615, 9.983], [8.687, 4.382, 11.609], [4.627, 6.679, 11.57], [1.797, 1.894, 9.413], [0.132, 3.872, 13.364], [9.102, 10.183, 6.603], [2.8, 1.732, 5.267], [9.939, 0.973, 8.832], [10.392, 8.196, 23.306], [5.358, 0.147, 19.985], [9.682, 0.142, 17.499], [6.891, 2.948, 23.309], [1.638, 0.426, 19.987], [1.644, 4.241, 23.681], [3.392, 1.473, 21.919], [5.092, 5.52, 20.177], [10.39, 9.448, 21.723], [3.392, 2.947, 23.307], [9.847, 6.208, 15.875], [2.87, 2.51, 16.493], [1.635, 5.597, 20.051], [10.356, 6.695, 19.539], [8.642, 1.802, 23.733], [3.392, 6.724, 21.921], [6.893, 6.723, 21.921], [8.64, 9.491, 23.681], [8.642, 5.611, 22.208], [8.498, 0.18, 20.131], [10.392, 6.725, 21.917], [1.64, 1.8, 23.731], [7.258, 3.38, 15.346], [5.327, 3.186, 19.375], [1.004, 5.759, 14.927], [10.242, 10.038, 19.368], [3.392, 8.197, 23.308], [5.141, 1.801, 23.732], [2.53, 4.007, 14.779], [9.736, 9.018, 13.387], [10.391, 1.474, 21.92], [3.252, 6.245, 15.41], [5.965, 1.744, 16.216], [5.142, 7.051, 23.733], [6.99, 4.411, 19.472], [6.891, 9.446, 21.724], [10.391, 4.198, 21.726], [6.194, 6.068, 18.286], [7.048, 9.266, 19.647], [4.708, 5.771, 16.776], [6.893, 8.196, 23.308], [7.848, 3.002, 18.323], [8.131, 7.363, 15.786], [5.137, 4.242, 23.682], [8.638, 4.243, 23.683], [3.444, 9.168, 17.546], [6.892, 1.474, 21.921], [3.746, 1.462, 17.89], [8.644, 7.05, 23.733], [5.142, 0.36, 22.208], [7.065, 5.508, 14.218], [1.226, 8.348, 19.399], [3.391, 4.197, 21.723], [9.598, 2.223, 17.344], [5.589, 1.444, 18.436], [1.64, 0.361, 22.206], [2.129, 2.795, 19.612], [5.141, 5.611, 22.209], [5.141, 9.491, 23.681], [8.64, 0.362, 22.208], [6.891, 4.196, 21.725], [10.491, 1.803, 19.187], [3.268, 8.647, 19.35], [1.64, 9.492, 23.679], [8.982, 8.305, 19.305], [8.652, 5.543, 20.041], [3.392, 9.446, 21.724], [10.392, 2.947, 23.309], [3.22, 4.412, 19.568], [1.641, 5.611, 22.209], [1.64, 7.051, 23.733], [0.212, 8.258, 15.423], [0.294, 8.947, 14.295], [1.293, 1.75, 19.594], [6.259, 4.83, 13.279], [6.816, 10.19, 17.904], [2.26, 5.395, 15.07], [5.706, 10.141, 15.101], [1.444, 9.707, 13.962], [3.842, 1.05, 15.32], [5.193, 6.62, 19.227], [8.527, 1.747, 15.668], [5.374, 7.958, 19.696], [8.903, 4.393, 15.976], [0.956, 2.467, 16.689], [5.811, 4.324, 16.266], [10.422, 6.167, 17.697], [3.826, 6.643, 18.579], [5.19, 0.844, 15.499], [8.023, 9.958, 15.946], [3.638, 8.97, 15.3], [5.546, 7.316, 15.467]]}, "structure_after_r2SCAN": {"cell_angstrom": [10.5, 10.5, 29.0], "elements": "O O Si O O O O O O O Si O O O Si Si O O Si Si O O Si Si O O Si O Si Si O Si Si Si Si Si O Si Si O Si O Si O O O O O Si O O O O O O Si O O O O O O O Si O O Si O O O O O Hf O O Hf O O O O O Hf Hf Hf O Hf O O O O Hf O O O Hf O O Hf Hf O O O O O O O Hf O O O Hf Hf Hf O O O O O O O O Hf O O O Hf Hf Hf O Hf O Hf O O Hf O O O O Hf Hf Hf O O B B B O B O O O B O O O O O O O B La La O", "tags": "01011101001011010000100101111100011100000000010100001111011111011111100021121221221111222221221111221121121221112112212122112112122221121122122111111111111111111111", "positions_angstrom": [[8.918, 8.432, 8.445], [3.52, 10.567, 12.605], [9.775, 1.052, 7.212], [7.934, 10.167, 10.176], [8.947, 7.98, 11.006], [5.648, 0.292, 11.132], [4.837, 8.443, 8.043], [6.347, 3.742, 13.529], [6.283, 1.078, 8.659], [0.777, 1.049, 6.624], [7.102, 7.33, 14.635], [5.702, 6.305, 5.615], [0.106, 9.865, 10.277], [5.092, 6.667, 10.053], [7.134, 6.383, 6.487], [2.008, 0.633, 12.938], [3.78, 4.45, 5.36], [2.109, 9.531, 5.5], [1.842, 8.138, 6.341], [5.511, 2.351, 8.014], [7.565, 8.22, 13.339], [2.535, 3.349, 7.314], [4.111, 5.93, 6.011], [8.734, 3.252, 10.441], [6.579, 3.515, 7.791], [1.242, 0.897, 11.633], [0.467, 1.114, 10.147], [0.606, 5.506, 11.201], [9.016, 7.957, 12.589], [9.193, 9.179, 9.882], [4.159, 5.885, 7.635], [8.142, 3.76, 7.513], [2.794, 3.078, 8.883], [1.732, 3.548, 13.487], [2.158, 5.072, 11.06], [9.998, 5.098, 12.302], [8.94, 2.442, 6.912], [2.239, 0.499, 6.198], [9.228, 8.556, 6.855], [8.087, 7.658, 6.085], [5.133, 6.892, 8.478], [8.111, 5.044, 6.488], [3.501, 2.99, 6.049], [4.367, 2.756, 9.082], [4.866, 2.257, 6.539], [10.067, 2.417, 10.767], [2.849, 6.98, 5.692], [3.012, 6.368, 11.546], [3.508, 9.333, 8.373], [3.264, 0.193, 7.479], [6.653, 6.576, 8.03], [2.259, 8.384, 7.91], [5.405, 5.79, 12.496], [9.541, 6.473, 13.106], [2.486, 3.878, 12.114], [4.357, 9.867, 11.364], [0.204, 7.961, 6.398], [2.499, 4.512, 9.614], [7.44, 2.268, 10.65], [3.546, 4.728, 17.348], [4.673, 8.374, 12.019], [1.901, 1.991, 13.854], [8.663, 4.085, 9.024], [6.851, 0.833, 10.161], [3.537, 9.668, 9.974], [8.705, 4.421, 11.62], [4.568, 6.803, 11.553], [1.81, 1.901, 9.428], [0.197, 4.069, 13.377], [9.102, 10.183, 6.603], [2.8, 1.732, 5.267], [9.939, 0.973, 8.832], [10.606, 8.787, 23.174], [5.652, 0.752, 19.884], [9.924, 0.602, 17.37], [7.106, 3.539, 23.177], [1.791, 1.011, 19.861], [1.859, 4.832, 23.549], [3.606, 2.064, 21.787], [5.314, 6.116, 20.056], [10.604, 10.038, 21.591], [3.606, 3.538, 23.175], [10.013, 6.498, 15.806], [3.079, 2.91, 16.455], [1.862, 6.175, 19.933], [10.567, 7.205, 19.414], [8.856, 2.393, 23.601], [3.606, 7.315, 21.789], [7.107, 7.314, 21.789], [8.854, 10.082, 23.549], [8.856, 6.202, 22.076], [8.705, 0.72, 20.0], [10.607, 7.316, 21.785], [1.855, 2.391, 23.599], [7.37, 3.728, 15.321], [5.437, 3.786, 19.316], [1.164, 6.164, 14.778], [10.439, 10.563, 19.246], [3.606, 8.788, 23.176], [5.355, 2.392, 23.6], [2.633, 4.331, 14.676], [10.023, 9.102, 13.157], [10.605, 2.065, 21.788], [3.44, 6.552, 15.241], [6.036, 2.26, 16.132], [5.356, 7.642, 23.601], [7.141, 4.98, 19.348], [7.105, 10.037, 21.592], [10.605, 4.789, 21.594], [6.394, 6.649, 18.159], [7.255, 9.805, 19.536], [4.862, 6.21, 16.684], [7.107, 8.787, 23.176], [7.846, 3.388, 18.253], [8.239, 7.535, 15.749], [5.352, 4.832, 23.55], [8.852, 4.834, 23.551], [3.592, 9.664, 17.404], [7.106, 2.065, 21.789], [4.003, 1.978, 17.87], [8.858, 7.641, 23.601], [5.356, 0.951, 22.076], [7.142, 5.771, 14.119], [1.411, 8.879, 19.27], [3.606, 4.788, 21.591], [9.762, 2.722, 17.187], [5.893, 2.049, 18.363], [1.854, 0.952, 22.074], [2.253, 3.369, 19.485], [5.356, 6.202, 22.077], [5.355, 10.082, 23.549], [8.854, 0.953, 22.076], [7.105, 4.787, 21.593], [10.619, 2.369, 19.049], [3.443, 9.145, 19.199], [1.854, 10.082, 23.547], [9.18, 8.831, 19.168], [8.838, 6.083, 19.9], [3.606, 10.036, 21.592], [10.606, 3.538, 23.177], [3.433, 4.913, 19.457], [1.855, 6.202, 22.077], [1.854, 7.642, 23.601], [0.114, 8.621, 15.405], [0.392, 9.173, 14.228], [1.418, 2.322, 19.466], [6.249, 5.058, 13.28], [7.044, 10.708, 17.784], [2.411, 5.739, 14.921], [5.95, 10.609, 15.044], [1.546, 9.954, 14.025], [3.999, 1.413, 15.26], [5.394, 7.188, 19.081], [8.614, 2.09, 15.608], [5.54, 8.533, 19.546], [9.142, 4.632, 16.018], [1.156, 2.858, 16.602], [6.092, 4.816, 16.327], [10.644, 6.581, 17.598], [4.023, 7.154, 18.428], [5.36, 1.274, 15.428], [8.307, 10.266, 15.917], [3.887, 9.392, 15.166], [5.692, 7.697, 15.325]]}, "run_times": ["melt and quench of 2 cells with the learned potential PET-MAD, 64 runs (164 atoms): 2,804 to 8,060 s each on 4 vCPUs (AMD EPYC, Intel Xeon).", "r²SCAN relaxation, 128 runs (164 atoms): 140 to 1,223 s each on 16 vCPUs (AMD EPYC, Intel Xeon).", "HSE06 single point, 4 runs (164 atoms): 433 to 554 s each on 16 vCPUs (AMD EPYC)."]}